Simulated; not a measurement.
{"title": "SiH₃CH₃(g) → SiH₂CH₃* + H*, at an atom of a step's edge and a top atom bonded to it (bare C and bare Si) on otherwise H-covered 4H-SiC(0001) with bilayer steps", "sort": "dissociative adsorption", "process": "epitaxy on 4H-SiC from the vapour, or its doping, pretreatment or contamination", "equation": "SiH₃CH₃(g) → SiH₂CH₃* + H*", "surface": "H-covered 4H-SiC(0001) with bilayer steps: the face that ends in Si, with a strip of the top bilayer, four zigzag chains wide, that runs along ⟨11-20⟩ and repeats every eight. The slab is two atomic layers thinner between the strips. The site is at the edge that ends in atoms with one dangling bond each. At the other edge, a top atom of Si is bonded to the lower terrace, and one of C bears two H. The terraces are far narrower than an off-axis wafer's, and only one of the polytype's two sorts of bilayer is on top. Each dangling bond bears H, except at the reacting site. The site is an atom of a step's edge and a top atom bonded to it (C and Si), which are bare. What it costs to uncover a site isn't counted. In the equation, * marks a group on the surface.", "molecules": ["methylsilane"], "series": [{"series": "dissociative adsorption, as the reaction changes (crystal: 4H-SiC; face: (0001) with bilayer steps; cover of the other sites: H; at an atom of a step's edge and a top atom bonded to it (bare C and bare Si))", "what_changes": "the reaction", "here": "SiH₃CH₃(g) → SiH₂CH₃* + H*"}, {"series": "dissociative adsorption, as the site changes (reaction: SiH₃CH₃(g) → SiH₂CH₃* + H*; crystal: 4H-SiC; face: (0001) with bilayer steps; cover of the other sites: H)", "what_changes": "the site", "here": "at an atom of a step's edge and a top atom bonded to it (bare C and bare Si)"}, {"series": "dissociative adsorption, as the face changes (reaction: SiH₃CH₃(g) → SiH₂CH₃* + H*; crystal: 4H-SiC; cover of the other sites: H; site: an atom of a step's edge and a top atom bonded to it)", "what_changes": "the face", "here": "(0001) with bilayer steps, at an atom of a step's edge and a top atom bonded to it (bare C and bare Si)"}], "method": {"slab": "The slab has 6 atomic layers, and was built at the bulk's r²SCAN+rVV10 lattice constants. Its lowest two layers are held, as is the underside's ending of H. The top's reconstruction and cover were chosen, and weren't tested against others. For this record DFT relaxed all but the 96 held atoms of the slab's 222 (Si₈₀C₈₀H₆₂), in a periodic cell of 12.30 by 21.30 Å at 90° (2.62 nm²) that is 25 Å high.", "dft": "Plane-wave PAW DFT in our DFT code, with a cutoff of 510 eV (around which the plane waves fade out), the single k-point (0.25, 0.25), Gaussian smearing of 0.02 eV and a dipole correction. Each gas is one molecule in a box, at the same cutoff. Structures were converged on r²SCAN+rVV10's own forces, to 0.03 eV/Å unless a doubt says otherwise, by our optimiser, in which a learned potential only chooses the next point. Each energy is then a single point with a search for lower electronic states, magnetic ones included. The values in HSE06-D3(BJ), rev-vdW-DF2, RPBE and ωB97M-V are such single points on r²SCAN+rVV10's structures, and not those methods' own minima or saddles. RPBE has no dispersion term, so can put a state that dispersion binds, as it does a large adsorbed molecule, far too high.", "search": "Paths were searched with the potential PET-MAD (PET-MAD-S 1.6, learned from r²SCAN without spin), with D3(BJ) added. From 2 choices of reacting atoms it relaxed 102 poses with the bonds half made, tried to climb from 16 of them to saddles, and drove the bonds from 10 other starts, and found 11 paths, repeats included. The choices were of these sorts: SiH₂CH₃ goes to the C atom and H to the Si atom; SiH₂CH₃ goes to the Si atom and H to the C atom. 3 of the lowest paths were then tried in DFT. The record gives one that runs downhill from the gas if there is one, and otherwise the lowest, preferring those without side reactions. Each saddle has a negative curvature in DFT, and was followed down on both sides. A lower path, or another reaction altogether, may exist. Any barrier between the gas and the path's start wasn't searched for in DFT.", "zero_point_terms": "They are harmonic, from the vibrations of 18 atoms at and around the reacting bonds, with all the others held. Each is for r²SCAN+rVV10's own states, and needn't suit a method whose value is between others.", "warnings": "The optimiser's points go through the program's interface for dynamics, which can warn of a trajectory's energy whenever the search jumps to an unrelated structure. A real change of electronic state at a given structure shows against its single point, and is then listed as a doubt."}, "known_errors": ["This sort of step missed our check against measurements. Against 3 measured activation energies of hydrides' and HCl's sticking on Si(001) and Ge(001), with zero-point terms added and the lowest of our mechanisms for each, r²SCAN+rVV10 was off by 0.33 eV on average (98% of their mean size), and too low in each. On the same structures the error was 0.26 eV (77%) in HSE06-D3(BJ), 0.21 eV (62%) in rev-vdW-DF2, 0.19 eV (57%) in RPBE. An apparent activation energy of sticking is only a rough measure of the saddle's energy from the gas.", "In 94 random steps of this kind, a second search with two to four times the tries found a path more than 0.1 eV lower, or one with no barrier, in 6, where barriers averaged 1.0 eV. Six slower ones hadn't ended, and neither search can find a mechanism that wasn't among its routes.", "On our structures, mostly of non-metals, VASP's single points repeated 133 of r²SCAN+rVV10's barriers to 0.008 eV on average (1% of their mean size), and 159 reaction energies to 0.012 eV (1%). A finer k-mesh moved such values by under 0.01 eV on average (under 1%), and by 0.17 eV at most.", "Energies are electronic ones, extrapolated to no smearing, with no zero-point, thermal or entropy terms and no spin–orbit coupling. They hold for this slab and coverage, and the slab's size wasn't varied for this case."], "reacting_bonds": {"site_and_mechanism": "SiH₂CH₃ goes to the C atom and H to the Si atom", "bonds_to_form": ["Si223–C30", "H228–Si15"], "bonds_to_break": ["Si223–H228"]}, "outcome": "One saddle was found on the path.", "values": [{"quantity": "barrier", "definition": "The energy of the saddle less that of the adsorbed complex. The path itself starts 0.04 eV above the latter, and no barrier between those two was calculated.", "eV": {"r²SCAN+rVV10": 0.27, "HSE06-D3(BJ)": 0.2, "rev-vdW-DF2": 0.27, "RPBE": 0.28, "ωB97M-V": 0.27}, "agreement": "The slab's 4 methods with dispersion span 0.07 eV, or 26% of r²SCAN+rVV10's value.", "zero_point_term_to_add_eV": {"r²SCAN+rVV10": 0.0}}, {"quantity": "saddle's energy from the gas", "definition": "The energy of the saddle less that of the reactants apart. It's negative where the saddle lies below the gas's level.", "eV": {"r²SCAN+rVV10": -0.4, "HSE06-D3(BJ)": -0.58, "rev-vdW-DF2": -0.33, "RPBE": 0.23, "ωB97M-V": -0.42}, "agreement": "The slab's 4 methods with dispersion agree on the sign, and span 0.25 eV, or 62% of r²SCAN+rVV10's value. RPBE, without dispersion, has the opposite sign to r²SCAN+rVV10.", "zero_point_term_to_add_eV": {"r²SCAN+rVV10": 0.05}}, {"quantity": "reverse barrier", "definition": "The energy of the saddle less that of the path's end.", "eV": {"r²SCAN+rVV10": 2.24, "HSE06-D3(BJ)": 2.31, "rev-vdW-DF2": 2.15, "RPBE": 1.88, "ωB97M-V": 2.39}, "agreement": "The slab's 4 methods with dispersion span 0.24 eV, or 11% of r²SCAN+rVV10's value.", "zero_point_term_to_add_eV": {"r²SCAN+rVV10": -0.07}}, {"quantity": "adsorption energy", "definition": "The energy of the adsorbed complex less that of the reactants apart. It's negative where the gas binds, before it reacts. Only places near the reacting sites were searched.", "eV": {"r²SCAN+rVV10": -0.67, "HSE06-D3(BJ)": -0.78, "rev-vdW-DF2": -0.6, "RPBE": -0.05, "ωB97M-V": -0.69}, "agreement": "The slab's 4 methods with dispersion agree on the sign, and span 0.18 eV, or 27% of r²SCAN+rVV10's value. RPBE, without dispersion, has the same sign as r²SCAN+rVV10.", "zero_point_term_to_add_eV": {"r²SCAN+rVV10": 0.05}}, {"quantity": "reaction energy", "definition": "The energy of the path's end less that of the reactants apart. It's negative where the step releases energy. The product is the minimum in which this path ends, and may not be the lowest.", "eV": {"r²SCAN+rVV10": -2.64, "HSE06-D3(BJ)": -2.89, "rev-vdW-DF2": -2.48, "RPBE": -1.65, "ωB97M-V": -2.81}, "agreement": "The slab's 4 methods with dispersion agree on the sign, and span 0.41 eV, or 16% of r²SCAN+rVV10's value. RPBE, without dispersion, has the same sign as r²SCAN+rVV10.", "zero_point_term_to_add_eV": {"r²SCAN+rVV10": 0.12}}, {"quantity": "reaction energy to the lowest product found", "definition": "The same equation's energy, to the lowest product of a separate search over sites and conformers, which a learned potential proposed and DFT relaxed. No path to that product was calculated. This case's series take this value. Its route or site, before it relaxed: SiH₂CH₃ goes to the Si atom and H to the C atom. In it Si15 is bonded to C30, C31, C27 and Si223; C30 is bonded to H228, Si14, Si46 and Si15; Si223 is bonded to H230, H229, C224 and Si15; H228 is bonded to C30.", "eV": {"r²SCAN+rVV10": -2.91, "HSE06-D3(BJ)": -3.13, "rev-vdW-DF2": -2.78, "RPBE": -2.21, "ωB97M-V": -2.97}, "agreement": "The slab's 4 methods with dispersion agree on the sign, and span 0.35 eV, or 12% of r²SCAN+rVV10's value. RPBE, without dispersion, has the same sign as r²SCAN+rVV10."}], "rate_constants": {"about": "log₁₀ of rates in s⁻¹ over one saddle at one site, by harmonic transition-state theory. Each takes its method's energies, and r²SCAN+rVV10's quantum vibrations of the atoms that the zero-point terms cover, with those under 50 cm⁻¹ raised to that. The spread is that of the methods with dispersion. It isn't the whole error, since tunnelling, other paths, anharmonic motion and the other atoms' entropy are left out. None is given where a barrier is too low for the theory, or from a molecule that the method binds by under 3kT. They haven't been checked against measurements, and aren't rates of growth or etching.", "tables": [{"of": "From the gas over the saddle. It's for a free site and an ideal gas at 1 Torr, and holds while adsorbed molecules mostly desorb again. None is given where they would mostly fill the site.", "rates": [{"celsius": 1100, "log10_per_second": {"r²SCAN+rVV10": 2.6, "HSE06-D3(BJ)": 3.3, "rev-vdW-DF2": 2.4, "RPBE": 0.3, "ωB97M-V": 2.7}, "spread_in_decades": 0.9}, {"celsius": 1350, "log10_per_second": {"r²SCAN+rVV10": 2.5, "HSE06-D3(BJ)": 3.1, "rev-vdW-DF2": 2.3, "RPBE": 0.6, "ωB97M-V": 2.6}, "spread_in_decades": 0.8}, {"celsius": 1600, "log10_per_second": {"r²SCAN+rVV10": 2.5, "HSE06-D3(BJ)": 3.0, "rev-vdW-DF2": 2.3, "RPBE": 0.8, "ωB97M-V": 2.6}, "spread_in_decades": 0.7}]}, {"of": "From the adsorbed complex over the saddle. The molecule can desorb instead, so this doesn't rank gases by how readily they react.", "rates": [{"celsius": 1100, "log10_per_second": {"r²SCAN+rVV10": 10.8, "HSE06-D3(BJ)": 11.1, "rev-vdW-DF2": 10.8, "RPBE": null, "ωB97M-V": 10.8}, "spread_in_decades": 0.3}, {"celsius": 1350, "log10_per_second": {"r²SCAN+rVV10": 10.9, "HSE06-D3(BJ)": 11.2, "rev-vdW-DF2": 10.9, "RPBE": null, "ωB97M-V": 10.9}, "spread_in_decades": 0.3}, {"celsius": 1600, "log10_per_second": {"r²SCAN+rVV10": 11.1, "HSE06-D3(BJ)": 11.2, "rev-vdW-DF2": 11.0, "RPBE": null, "ωB97M-V": 11.0}, "spread_in_decades": 0.2}]}, {"of": "Backwards from the path's end over the saddle.", "rates": [{"celsius": 1100, "log10_per_second": {"r²SCAN+rVV10": 5.5, "HSE06-D3(BJ)": 5.3, "rev-vdW-DF2": 5.9, "RPBE": 6.9, "ωB97M-V": 5.0}, "spread_in_decades": 0.9}, {"celsius": 1350, "log10_per_second": {"r²SCAN+rVV10": 6.8, "HSE06-D3(BJ)": 6.6, "rev-vdW-DF2": 7.1, "RPBE": 7.9, "ωB97M-V": 6.3}, "spread_in_decades": 0.8}, {"celsius": 1600, "log10_per_second": {"r²SCAN+rVV10": 7.7, "HSE06-D3(BJ)": 7.5, "rev-vdW-DF2": 8.0, "RPBE": 8.7, "ωB97M-V": 7.3}, "spread_in_decades": 0.7}]}]}, "states": {"about": "All of these are r²SCAN+rVV10's, unless a key names another method. An atom's number is its place in the cell, and a bonded neighbour is any atom within about 1.3 times the sum of the covalent radii, which at a saddle can be a mere contact. Energies count from the surface before the step, with any arriving gas far away. An imaginary wavenumber is from DFT's curvature along a direction that the optimiser's model gave, so its size is a lower limit. Stiff vibrations are the harmonic ones above 1300 cm⁻¹, of the atoms around the reacting bonds alone. Bader's charges are left out where their basins were doubtful, and on a slab with covalent bonds between like atoms, where their signs can mislead. Löwdin's are on another scale, and are too positive by the electrons that their orbitals miss, as their mean shows. A slab's gap and edges are those of the whole thin slab at its k-points, surface states and underside included, so they aren't the material's own. Those points omit Γ, so they can overstate even the slab's gap, and serve only to compare states. Where a molecule has no bound empty level, its LUMO is a state of its box. The dipole is the whole cell's, and is positive where its positive end is on top.", "in_order": [{"state": "the surface before the step", "is": "a minimum", "stiff_vibrations_per_cm": [2166, 3039], "bonded_neighbours_Å": {"Si15": "C30 1.73, C31 1.83, C27 1.84", "C30": "Si15 1.73, Si14 1.83, Si46 1.84"}, "loewdin_charges_e": {"Si15": 1.16, "C30": -1.04, "mean of all atoms": 0.04}, "gap_eV": {"r²SCAN+rVV10": 2.05, "HSE06-D3(BJ)": 2.69}, "band_edges_from_the_vacuum_eV": {"r²SCAN+rVV10": {"highest_filled": -5.47, "lowest_empty": -3.43}, "HSE06-D3(BJ)": {"highest_filled": -5.84, "lowest_empty": -3.14}}, "dipole_e_Å": -2.35}, {"state": "the arriving gas", "is": "a molecule of SiCH₆", "lengths_Å": {"Si223–H228": 1.48}, "stiff_vibrations_per_cm": [1457, 1458, 2216, 2217, 2221, 3039, 3117, 3118], "bonded_neighbours_Å": {"Si223": "H230 1.48, H229 1.48, H228 1.48, C224 1.87", "H228": "Si223 1.48"}, "loewdin_charges_e": {"Si223": 0.74, "H228": -0.1, "mean of all atoms": 0.04}, "homo_lumo_gap_eV": {"r²SCAN+rVV10": 8.06, "HSE06-D3(BJ)": 8.33}}, {"state": "the adsorbed complex", "is": "a minimum off the path, the lowest that was found with the gas whole, which may lie at another site", "energy_eV": -0.67, "lengths_Å": {"Si223–H228": 1.55, "H228–Si15": 1.8, "Si223–Si15": 3.12}, "bonded_neighbours_Å": {"Si15": "C30 1.75, C31 1.84, C27 1.86, H228 1.80", "Si223": "H230 1.48, H229 1.48, H228 1.55, C224 1.85", "H228": "Si223 1.55, Si15 1.80"}, "loewdin_charges_e": {"Si15": 1.12, "Si223": 0.86, "H228": -0.13, "mean of all atoms": 0.04}, "gap_eV": {"r²SCAN+rVV10": 2.41, "HSE06-D3(BJ)": 3.02}, "dipole_e_Å": -1.85}, {"state": "the path's start", "is": "a minimum", "energy_eV": -0.62, "lengths_Å": {"Si223–C30": 3.72, "H228–Si15": 1.79, "Si223–H228": 1.54}}, {"state": "the saddle", "is": "a saddle", "energy_eV": -0.4, "lengths_Å": {"Si223–C30": 2.71, "H228–Si15": 1.67, "Si223–H228": 1.67}, "angles_deg": {"H228–Si223–C30": 68, "Si223–H228–Si15": 110}, "imaginary_wavenumber_per_cm": 131, "bonded_neighbours_Å": {"Si15": "H228 1.67, C30 1.77, C31 1.85, C27 1.87, Si223 2.73", "C30": "Si15 1.77, Si14 1.83, Si46 1.84", "Si223": "H229 1.47, H230 1.47, H228 1.67, C224 1.87, Si15 2.73", "H228": "Si223 1.67, Si15 1.67"}, "loewdin_charges_e": {"Si15": 1.1, "C30": -1.07, "Si223": 0.91, "H228": -0.11, "mean of all atoms": 0.04}, "gap_eV": {"r²SCAN+rVV10": 2.65, "HSE06-D3(BJ)": 3.26}, "dipole_e_Å": -1.98}, {"state": "the path's end", "is": "a minimum", "energy_eV": -2.64, "lengths_Å": {"Si223–C30": 1.93, "H228–Si15": 1.48, "Si223–H228": 3.19}, "bonded_neighbours_Å": {"Si15": "H228 1.48, C31 1.88, C27 1.88, C30 1.89", "C30": "Si15 1.89, Si14 1.89, Si46 1.93, Si223 1.93", "Si223": "H230 1.47, H229 1.49, C224 1.87, C30 1.93", "H228": "Si15 1.48"}, "loewdin_charges_e": {"Si15": 0.96, "C30": -0.99, "Si223": 0.85, "H228": -0.11, "mean of all atoms": 0.04}, "gap_eV": {"r²SCAN+rVV10": 3.35, "HSE06-D3(BJ)": 3.97}, "dipole_e_Å": -2.3}]}, "structures": {"about": "Positions in Å of the reacting groups and the atoms that hold them, with the vacuum along +z. The slab is periodic in its plane, so two bonded atoms may be printed a cell apart. The minima and saddles are r²SCAN+rVV10's.", "the path's start": "Si14 3.12 8.80 12.73; Si15 6.09 8.81 12.50; C27 6.16 6.99 12.14; C30 4.60 9.66 12.12; C31 7.69 9.64 12.11; Si46 4.61 9.77 10.29; Si223 6.20 9.57 15.48; C224 6.98 8.62 16.85; H225 7.03 9.24 17.75; H226 6.40 7.72 17.09; H227 8.00 8.32 16.59; H228 6.14 8.59 14.28; H229 4.79 9.95 15.71; H230 6.99 10.72 14.99", "the saddle": "Si14 3.11 8.79 12.72; Si15 6.09 8.81 12.56; C27 6.16 6.99 12.15; C30 4.60 9.67 12.12; C31 7.69 9.63 12.11; Si46 4.60 9.77 10.29; Si223 5.44 10.56 14.54; C224 6.11 10.39 16.27; H225 5.94 11.33 16.81; H226 5.61 9.59 16.82; H227 7.18 10.19 16.28; H228 6.00 9.03 14.20; H229 3.99 10.81 14.64; H230 6.23 11.58 13.82", "the path's end": "Si14 3.06 8.75 12.76; Si15 6.15 8.74 12.75; C27 6.14 6.98 12.10; C30 4.61 9.71 12.23; C31 7.68 9.62 12.12; Si46 4.61 9.78 10.31; Si223 4.46 11.18 13.47; C224 5.45 10.99 15.05; H225 5.23 11.89 15.64; H226 5.15 10.12 15.63; H227 6.53 10.95 14.90; H228 6.21 8.62 14.23; H229 3.04 11.27 13.88; H230 4.80 12.50 12.93"}, "run_times": ["relaxations with the learned potential PET-MAD and D3(BJ) (222 atoms): 56 s on 8 vCPUs (AMD EPYC).", "search for the step's paths with the learned potential PET-MAD and D3(BJ) (230 atoms): 4,136 s on 16 vCPUs (AMD EPYC).", "r²SCAN+rVV10 relaxation in our DFT code, with the learned potential PET-MAD choosing the steps, 7 runs (222 to 230 atoms): 87 to 160 s each on 16 vCPUs (AMD EPYC, Intel Xeon).", "r²SCAN+rVV10 single point in our DFT code, with a search for lower electronic states, 10 runs (222 to 230 atoms): 154 to 506 s each on 16 vCPUs (AMD EPYC, AMD EPYC 9755, Intel Xeon, Intel Xeon 6975P-C).", "r²SCAN+rVV10 relaxation of a molecule in our DFT code, with the learned potential PET-MAD choosing the steps (8 atoms): 19 s on 8 vCPUs (AMD EPYC).", "r²SCAN+rVV10 single point of a molecule in our DFT code, with a search for lower electronic states (8 atoms): 18 s on 8 vCPUs (AMD EPYC).", "r²SCAN+rVV10 search for saddles and their ends in our DFT code, with the learned potential PET-MAD choosing the steps (230 atoms): 1,510 s on 16 vCPUs (AMD EPYC).", "search for the lowest product with the learned potential PET-MAD and D3(BJ) (230 atoms): 432 s on 16 vCPUs (Intel Xeon).", "rev-vdW-DF2 single point in our DFT code, with a search for lower electronic states, 2 runs (222 to 230 atoms): 107 to 166 s each on 16 vCPUs (AMD EPYC).", "RPBE single point in our DFT code, with a search for lower electronic states, 2 runs (222 to 230 atoms): 104 to 123 s each on 16 vCPUs (AMD EPYC).", "HSE06-D3(BJ) single point in our DFT code, with a search for lower electronic states (230 atoms): 30 s on one H100.", "ωB97M-V single point in our DFT code, with a search for lower electronic states (230 atoms): 119 s on one H100.", "rev-vdW-DF2 single point of a molecule in our DFT code, with a search for lower electronic states (8 atoms): 14 s on 8 vCPUs (AMD EPYC).", "RPBE single point of a molecule in our DFT code, with a search for lower electronic states (8 atoms): 9 s on 8 vCPUs (AMD EPYC).", "HSE06-D3(BJ) single point of a molecule in our DFT code, with a search for lower electronic states (8 atoms): 14 s on 8 vCPUs (AMD EPYC).", "ωB97M-V single point of a molecule in our DFT code, with a search for lower electronic states (8 atoms): 40 s on 8 vCPUs (AMD EPYC).", "HSE06-D3(BJ) single point in our DFT code, with a search for lower electronic states (222 atoms): 24 s on one H200.", "ωB97M-V single point in our DFT code, with a search for lower electronic states (222 atoms): 98 s on one H200.", "rev-vdW-DF2 single points on 3 structures in our DFT code, with a search for lower electronic states (230 atoms): 398 s on 16 vCPUs (AMD EPYC).", "RPBE single points on 3 structures in our DFT code, with a search for lower electronic states (230 atoms): 286 s on 16 vCPUs (AMD EPYC).", "HSE06-D3(BJ) single points on 3 structures in our DFT code, with a search for lower electronic states (230 atoms): 3,955 s on 16 vCPUs (Intel Xeon).", "a run of our DFT code that needed more memory (230 atoms): 2,066 s on 16 vCPUs (Intel Xeon).", "ωB97M-V single points on 3 structures in our DFT code, with a search for lower electronic states (230 atoms): 12,135 s on 32 vCPUs (Intel Xeon).", "r²SCAN+rVV10 force constants by finite differences in our DFT code, 4 runs (222 to 230 atoms): 1,311 to 4,733 s each on 16 vCPUs (AMD EPYC, Intel Xeon).", "r²SCAN+rVV10 force constants by finite differences in our DFT code (8 atoms): 98 s on 8 vCPUs (AMD EPYC)."]}